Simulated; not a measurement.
{"formula": "CuV2S4", "space_group": "Fd-3m", "property": "a calculation that gave no result", "of": "the elastic constants, and the bulk, shear and Young's moduli, in a hybrid", "method": {"name": "small strains in a hybrid, starting from the crystal as relaxed in HSEsol", "program": "dft", "in_general": "The crystal is strained slightly along each independent direction, in the hybrid that relaxed it and its own magnetic order. Each cell's atoms are relaxed on a coarse k-mesh, and r²SCAN's change of stress on a fine one corrects for that, except in a magnetic or correlated insulator, or where a strain nearly closes r²SCAN's gap. The moduli are Hill's means at 0 K. The DFT code relaxes the crystal and each strained cell's atoms, and gives the stresses. Our own scripts combine them and fit the constants."}, "notes": ["Its times may leave out other runs that it had begun."], "structure": {"origin_choice": 2, "cell": {"a": 9.803}, "sites": [["Cu", "8a", 0.125, 0.125, 0.125], ["V", "16d", 0.5, 0.5, 0.5], ["S", "32e", 0.2564, 0.2564, 0.2564]], "relaxed_in": "HSEsol", "starting_structure": "a calculated one from the Materials Project"}, "notes_on_the_results": {"notes": ["The electrons did not reach self-consistency."]}, "run_times": {"this_calculation": ["r²SCAN relaxation in a fixed cell for the elastic constants, 5 runs (14 atoms, 9×9×9 k-mesh, spin-polarised): from 89 s (5 steps) to 13 min (4 steps) on 16 vCPUs (AMD EPYC), summing to 36 min.", "HSEsol relaxation in a fixed cell for the elastic constants, 5 runs (14 atoms, 3×3×3 k-mesh, spin-polarised): from 11 min to 21 min (both of those: 4 steps) on 16 vCPUs (AMD EPYC), summing to 87 min.", "r²SCAN single point for the elastic constants, 5 runs (14 atoms, 3×3×3 k-mesh, spin-polarised): 18 to 22 s each on 4 vCPUs (AMD EPYC), summing to 1.7 min.", "r²SCAN single point for the elastic constants (14 atoms, 9×9×9 k-mesh, spin-polarised): 43 s on 16 vCPUs (AMD EPYC).", "r²SCAN single point for the elastic constants, with its SCF unconverged, 2 runs (14 atoms, 9×9×9 k-mesh, spin-polarised): 9.8 to 12 min each on 16 vCPUs.", "Together these used 39 vCPU-hours."]}}